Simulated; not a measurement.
{"formula": "Zr3RhIr2", "space_group": "Immm", "property": "optical response and colour of a metal", "method": {"name": "r²SCAN", "program": "dft", "known_error": "In our tests on 21 metals, its reflectance near 633 nm missed the measured one by 4 percentage points in the median, but by 19 to 28 in copper, TiN and AuAl₂, and in an earlier test by 38 in VN."}, "notes": ["The spectrum is that of independent particles, without local fields or spin–orbit coupling. The free electrons' damping isn't calculated, but taken as 0.1 eV. The transitions between bands are smeared by 0.1 eV, and their lifetimes, which would smooth peaks and dips, are left out.", "A reflectance is a flat surface's at normal incidence, and the colour is that of its mirror reflection in daylight. They and ε are means over polarisations. The film is free-standing and has that mean ε, and the sunlight is AM1.5G. The sphere is far smaller than the wavelength, and a value for a range is a mean over photon energy.", "The lowest plasmon is taken as the first energy at which ε₁ rises through zero with an ε₂ under 2, or under 5 if that zero is sharp. The strongest peak of energy loss can lie far higher. Over 8 eV ε₁ often grazes zero, so the plasmon can be many eV wide, and another zero could have counted. Its energy hasn't been tested against measurement."], "structure": {"cell": {"a": 3.335, "b": 4.318, "c": 15.23}, "sites": [["Zr", "2a", 0, 0, 0], ["Zr", "4j", 0.5, 0, 0.3228], ["Rh", "2c", 0.5, 0.5, 0], ["Ir", "4j", 0.5, 0, 0.1433]], "relaxed_in": "r²SCAN", "starting_structure": "a guess, made by putting other elements into another crystal's structure, and relaxing or resizing it with learned potentials"}, "values": {"unscreened_plasma_energy_of_free_electrons_eV": 4.34, "least_unscreened_plasma_energy_over_polarisations_eV": 2.65, "polarisation_of_plasmon_and_onset": "along a", "lowest_plasmon_eV": 13.04, "interband_onset_eV": null, "reflectance_percent": {"450 nm": 48, "550 nm": 50, "633 nm": 57, "650 nm": 57}, "permittivity_at_633_nm": {"ε1": 2.7, "ε2": 25}, "interband_ε2": {"0.5 eV": 38, "0.75 eV": 40, "1 eV": 30, "1.25 eV": 27, "1.5 eV": 24, "2 eV": 24, "3 eV": 17, "5 eV": 14}, "colour_CIELAB": {"L*": 77, "a*": 4, "b*": 3, "C*": 5}, "sunlight_absorbed_by_an_opaque_piece_percent": 44, "daylight_through_a_10_nm_film_percent": 22, "width_of_hyperbolic_range_eV": 0.0, "absorption_of_a_small_sphere_in_water_um2_per_um3": {"400 to 700 nm": 12, "700 to 1350 nm": 4.3}, "mean_interband_ε2_from_800_to_2500_nm": 32}, "ground_state": {"method": "r²SCAN", "program": "dft", "energy_above_hull_meV_per_atom": 0, "magnetic_order": "none"}, "notes_on_the_results": {"notes": ["The free electrons' plasma energy is 4.34 eV (5.4 along a, 4.5 along b and 2.6 along c). The plasmon is given for light polarised along a, where the crystal conducts best. That polarisation's ε₁ first rises through zero at 2.23 eV, but with an ε₂ of 12 that is too damped to count as a plasmon. The lowest zero that is sharp, or has little loss, is the plasmon at 13.04 eV.", "Up to 8 eV, the mean ε₂ of the transitions between bands has a local peak of 20 at 4.0 eV. For light polarised along a, the ε₂ of the transitions between bands is already over 1 at 0.3 eV, the lowest energy that is looked at, so no onset is given. A clear window, in which it stays under 1 just above the plasmon, is looked for only where the plasmon lies under 5 eV.", "At 633 nm, by axis, ε is −4.5 + 16i along a, 7.0 + 29i along b and 5.8 + 31i along c.", "The absorption of a small sphere of it in water has no strong, clear peak between 0.5 and 5 eV, but rises to 38 μm² per μm³ by 5 eV. The sphere's plasmon needs ε₁ near −3.5 and a small ε₂.", "From 0.36 eV to 2.23 eV, ε₁ is negative for one polarisation and positive for another, and that is the widest of several such stretches. But to count as hyperbolic it has to be larger in size than ε₂ in both, and no such range is 0.05 eV wide. Within that stretch it comes nearest at 0.57 eV, where ε is −48 + 79i along a, −27 + 39i along b and 22 + 33i along c."]}, "run_times": {"this_property": ["r²SCAN single point with independent-particle optics (6 atoms, 560 k-points, 140-point k-mesh for the optics, 109 bands, k·p interpolation between the k-points): 75 s on 4 vCPUs (AMD EPYC)."]}}